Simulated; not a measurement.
{"formula": "Na5CeO5", "space_group": "C2/m", "property": "magnetic ground state among collinear orders", "method": {"name": "r²SCAN", "program": "dft", "known_error": "On oxides and halides that come out as metals without a U in our tests, it told rightly whether a magnet has a net moment or is an antiferromagnet in 25 of 44, and gave moments to 32 of 38 that have no magnetic order. Its competing phases and elements may have used any of our builds. Put on one zero, their energies agreed within 0.13 meV per atom in nine of ten, but about one magnetic run in fifty ended in another state."}, "notes": ["The moments are spins alone, and a site's is that within a sphere whose radius is about 0.4 of its atom's shortest bond.", "A label such as O1 counts that element's sites, in the structure's order.", "r²SCAN leaves the 4f electron of trivalent Ce at the Fermi level, which can make an insulator a metal. A partly filled 4f shell has several states in r²SCAN, and a calculation can end in one that is up to 0.1 eV per atom above the lowest.", "Without a U, r²SCAN can turn an insulating oxide or halide with moments into a metal.", "r²SCAN can give a metal moments that are too large, or that the real one lacks, and can choose the wrong order."], "caution": "Some of these results are doubtful; see the notes after them.", "values": {"magnetic_order": "ferromagnetic", "kind_of_order_is_decided_in_this_method": false, "net_moment_μB_per_formula_unit": 1.0, "magnetisation_T": 0.073, "site_moments_μB": {"Ce": 0.07, "O1": 0.05, "O2": 0.18, "O3": 0.25}, "spin_polarisation_at_fermi_level_percent": -98, "whole_band_gap_of_the_insulating_spin_eV": 2.65, "list_of_orders": [{"order": "parallel spins", "energy_meV_per_magnetic_atom": 0}, {"order": "spins opposed in none of the O2–O3 pairs at 3.08 Å, none at 3.46 Å and half of the O3–O3 pairs at 3.54 Å", "energy_meV_per_magnetic_atom": 3.0}, {"order": "spins opposed in all of the O2–O3 pairs at 3.08 Å, none at 3.46 Å and none of the O3–O3 pairs at 3.54 Å", "energy_meV_per_magnetic_atom": 3.6}]}, "structure": {"cell": {"a": 10.963, "b": 4.642, "c": 6.612, "beta": 108.51}, "sites": [["Na", "2a", 0, 0, 0], ["Na", "4i", 0.3039, 0, 0.1715], ["Na", "4i", 0.3205, 0, 0.6433], ["Ce", "2c", 0, 0, 0.5], ["O", "2d", 0, 0.5, 0.5], ["O", "4i", 0.1423, 0, 0.3324], ["O", "4i", 0.1536, 0, 0.8152]], "relaxed_in": "r²SCAN", "starting_structure": "a calculated one from the Alexandria database"}, "ground_state": {"method": "r²SCAN", "program": "dft", "energy_above_hull_meV_per_atom": 33}, "notes_on_the_results": {"notes": ["By their coarse meshes of k-points, the list's energies can be several meV off.", "The polarisation is averaged over about 0.1 eV, and is negative since it favours the minority spin.", "The magnetic order is undecided, since the lowest states are too close to rank with confidence. One of them has opposed spins and no net moment, and the values are for another.", "This is the lowest state found from 25 collinear starts. The list's distances and energies, per magnetic atom, are from rougher runs with fewer k-points, on the structure relaxed from parallel spins. With the full k-points, and relaxed only where that promised a gain, the best other state lies 3.1 meV per magnetic atom higher. The list leaves out further states, from +4.8 up. The atoms that count as magnetic here are 4/5 of the O.", "The ground state's Fermi level lies about 0.2 eV below a gap of about 2.3 eV, with 1 hole between them for every 11 atoms. It is a half-metal, with its gap in the majority spin."]}}